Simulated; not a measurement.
{"step": "HiPr-amd* → iPr-amd* + H*", "abbreviations": {"HiPr-amd": "N,N'-diisopropylacetamidine, C8H18N2", "iPr-amd": "N,N'-diisopropylacetamidinate, C8H17N2"}, "face": "NiAl(100)", "about": "Part of a network of reactions for the thermal atomic layer deposition of NiAl on itself. The slab was cut from the crystal at rev-vdW-DF2's lattice (a = 2.881 Å), and is 8.6 Å thick, with its lowest 57% of atoms held and Al outermost. In rev-vdW-DF2 its surface energy is 26% above that of the lowest face that was tried, (110), at chemical potentials midway between those of the film's equilibria with its two neighbouring solids. In rev-vdW-DF2's tests of this slab with Cl, CO and an adatom, a finer k-mesh than the energies' moved an energy of adsorption by up to 0.02 eV (1.4%), a wider cell (where the site was the same) by 0.007 eV (0.4%), and more held layers by 0.03 eV (1.9%), where the percentages are of those energies' mean size.", "method": "Plane-wave PAW DFT in our DFT code. rev-vdW-DF2 made the structures and vibrations, from starts that learned potentials proposed, and r²SCAN+rVV10, optB88-vdW and RPBE are single points on those structures. optB88-vdW is close kin to rev-vdW-DF2, so their agreement shows little, and RPBE has no dispersion, so it binds large fragments too weakly. A star marks what is adsorbed. Each fragment is alone in its cell on a clean face, where a film that grows is crowded and rough. Energies are electronic, with no zero-point energy unless they say so. The slab is Al72Ni54, with its lowest 72 atoms held, in a cell of 1.49 nm² by 27.5 Å, with a dipole correction. Its k-mesh is 2×2 shifted for structures and 3×3 shifted for energies, which are extrapolated from a Gaussian smearing of 0.2 eV. Each energy had a search for lower electronic states. rev-vdW-DF2's also tested for a magnet, and the other methods have spin only where it found one. Wavenumbers are with the slab held still, so by the reduced mass the stretch of a bond to one of its atoms is too low, by up to about half where that atom is much the lighter. Reactants and products are each at their lowest found, and apart, from runs that aren't among those timed here. Free molecules and solids were relaxed in rev-vdW-DF2 too, in cells and meshes of their own, and each method has one cutoff for them and the slab. Atoms count as bonded within 1.22 times the sum of their covalent radii plus 0.1 Å, and hollows of different stacking aren't told apart.", "search": "The learned potential PET-MAD began 18 scans and 40 guesses with the bonds half made, and refined the lowest, which it also tried at 24 other places. Another learned potential climbed from 32 copies of the lowest tops. DFT tried 4 of the lowest paths, and a lower one may exist. Moves between sites and conformers are taken to be faster than the step. One calculator jumped between all these structures, which is the likely cause of any warning on its trajectory's energy.", "known_errors": ["Against 15 barriers of small molecules on Ru, Rh, Ir and NiAl, derived from measurements (three are those of functionals that match molecular beams, one of them RPBE), the mean absolute error was 0.41 eV (46% of the mean size) in rev-vdW-DF2, 0.50 (55%) in r²SCAN+rVV10, 0.35 (39%) in optB88-vdW and 0.16 (18%) in RPBE. On average rev-vdW-DF2 put the 7 from the gas 0.56 eV (77%) too low, the 5 splittings on the surface 0.29 eV (31%) too low and the 3 recombinations 0.28 eV (22%) too high. In rev-vdW-DF2, 29 differences between them of over 0.2 eV (0.87 on average) were 58% off, and 86% had the right sign. So rev-vdW-DF2 missed our pass mark (0.2 eV and 25%, with differences under 50% off and 85% right in sign). RPBE met it. Trends between faces are barely tested. No measured case had a halogen, a precursor or a large ligand, or was on Mo or a silicide.", "A random 162 steps were searched again on PET-MAD alone, about three times as hard and from another seed. In rev-vdW-DF2 its top was over 0.1 eV lower (about 14% of a typical barrier) in 24, and that much higher in 11. Only 10 of the lower ones were converged saddles that lead to the products, and those were at most 0.5 eV lower.", "As a test of the program alone, VASP made r²SCAN+rVV10 single points on the same structures for 1099 steps of smaller fragments without spin. Its barriers differed from our DFT code's by a mean 0.004 eV (0.6% of their mean size), and by at most 0.03."], "outcome": "The top is a saddle that was converged on DFT's forces, with a negative curvature along its mode. DFT relaxations from its two sides gave the structures before and after it. Those could stop at 0.05 eV/Å, so either may be a shelf and no true minimum.", "top_above_the_reactants_eV": {"rev-vdW-DF2": 1.03, "r²SCAN+rVV10": 1.16, "optB88-vdW": 1.02, "RPBE": 1.09, "range": "0.14 eV, 13% of their mean size (0.14 eV without RPBE)"}, "top_above_the_free_molecule_eV": {"rev-vdW-DF2": -1.73, "r²SCAN+rVV10": -1.86, "optB88-vdW": -1.88, "RPBE": 0.32, "range": "2.20 eV, 152% of their mean size (0.15 eV without RPBE)", "signs": "differ, but only by RPBE's"}, "reaction_energy_eV": {"rev-vdW-DF2": -0.49, "r²SCAN+rVV10": -0.45, "optB88-vdW": -0.56, "RPBE": -0.81, "range": "0.36 eV, 62% of their mean size (0.11 eV without RPBE)", "signs": "agree"}, "rates": {"about": "By transition-state theory, at kT/h over the highest in free energy of the top and the two sides, with no tunnelling, diffusion or count of equivalent paths. Where two fragments meet, a constant is per site, and is to be multiplied by both coverages. The adsorbate's atoms vibrate harmonically on a rigid slab, with imaginary modes and those under 50 cm⁻¹ raised to that, which understates the entropy of what is loosely bound.", "°C": [200, 300, 400], "forward": {"rev-vdW-DF2_zero_point_change_to_the_top_eV": -0.27, "rev-vdW-DF2_prefactor_over_the_top_at_300_°C_per_s": "2.9e+13", "log10_rate_constant_per_s": {"rev-vdW-DF2": [5.2, 6.7, 7.8], "r²SCAN+rVV10": [3.8, 5.6, 6.8], "optB88-vdW": [5.2, 6.8, 7.9], "RPBE": [4.6, 6.2, 7.4], "range": [1.4, 1.2, 1.1], "range_without_RPBE": [1.4, 1.2, 1.1]}}, "backward": {"rev-vdW-DF2_zero_point_change_to_the_top_eV": -0.12, "rev-vdW-DF2_prefactor_over_the_top_at_300_°C_per_s": "8.9e+11", "log10_rate_constant_per_s": {"rev-vdW-DF2": [-3.0, -0.3, 1.5], "r²SCAN+rVV10": [-4.0, -1.2, 0.8], "optB88-vdW": [-3.7, -0.9, 1.0], "RPBE": [-7.0, -3.6, -1.3], "range": [4.0, 3.3, 2.8], "range_without_RPBE": [1.0, 0.9, 0.7]}}, "from_the_gas": {"about": "Of an ideal gas that is trapped at every collision, and then either leaves or takes this step, on 15 sites a nm².", "collisions_per_site_and_s_at_10_Pa": [6800.0, 6200.0, 5700.0], "log10_chance_per_collision": {"rev-vdW-DF2": [0.0, 0.0, 0.0], "r²SCAN+rVV10": [0.0, 0.0, 0.0], "optB88-vdW": [0.0, 0.0, 0.0], "RPBE": [-8.7, -8.4, -8.1], "range": [8.7, 8.4, 8.1], "range_without_RPBE": [0.0, 0.0, 0.0]}}}, "in_rev-vdW-DF2": {"apart": {"HiPr-amd*": "C to 1 Al; N to 2 Al; N to 1 Al", "iPr-amd*": "N to 1 Al (×2)", "H*": "H to 1 Al"}, "along_the_path": {"before": {"eV_against_the_top_on_the_structures_mesh": -1.0, "parting_N17–H18_Å": 1.04, "bonded": "C to 1 Al; N to 2 Al; N to 1 Al"}, "top": {"eV_against_the_top_on_the_structures_mesh": 0.0, "parting_N17–H18_Å": 1.56, "bonded": "C to 1 Al; N to 2 Al; N to 1 Al; H to 1 Al"}, "after": {"eV_against_the_top_on_the_structures_mesh": -1.19, "parting_N17–H18_Å": 3.4, "bonded": "C to 1 Al; N to 2 Al; N to 1 Al; H to 1 Al"}}, "at_the_top": {"bonds_to_the_slab_Å": {"C5–Al(s)": [2.09], "N6–Al(s)": [2.02, 2.13], "N17–Al(s)": [1.93], "H18–Al(s)": [1.96]}, "own_bonds_Å": {"C1–C5": 1.53, "C5–N6": 1.58, "N6–C7": 1.52, "C7–C9": 1.53, "C7–C13": 1.53, "C5–N17": 1.48, "N17–C19": 1.5, "C19–C21": 1.52, "C19–C25": 1.53}, "bader_charge_e": -2.44, "bader_charges_e": {"C1": 0.01, "C5": -0.03, "N6": -1.41, "C7": 0.31, "C9": 0.0, "C13": -0.0, "N17": -1.22, "C19": 0.34, "C21": 0.0, "C25": 0.02}, "work_function_eV": {"clean": 4.24, "with_it": 3.54}, "largest_move_of_a_slab_atom_Å": 0.24, "wavenumbers_cm-1": "1327i 48 71 83 97 107 137 165 183 208 220 224 228 244 255 267 278 318 347 368 385 407 441 476 544 569 643 678 722 788 820 857 885 896 909 914 916 944 998 1023 1061 1071 1086 1110 1116 1121 1149 1163 1286 1298 1314 1330 1337 1340 1355 1357 1361 1410 1420 1422 1425 1428 1433 1436 1440 1447 1455 2896 2900 2903 2906 2941 2945 2958 2963 2967 2974 2988 2990 2994 3000 3001 3009 3033", "structure_Å": "C1 0.00 0.00 2.83; H2 0.56 -0.95 2.78; H3 0.12 0.39 3.86; H4 -1.07 -0.24 2.69; C5 0.49 0.92 1.71; N6 -0.43 2.19 1.55; C7 -0.87 2.77 2.88; H8 -0.35 2.20 3.66; C9 -2.37 2.58 3.14; H10 -2.62 2.87 4.17; H11 -2.68 1.53 2.99; H12 -2.97 3.21 2.47; C13 -0.47 4.22 3.07; H14 0.61 4.38 2.86; H15 -0.65 4.54 4.11; H16 -1.04 4.90 2.42; N17 1.91 1.30 1.81; H18 2.89 0.16 1.39; C19 2.42 1.74 3.14; H20 1.55 2.07 3.73; C21 3.36 2.94 3.04; H22 3.66 3.28 4.05; H23 4.28 2.68 2.50; H24 2.89 3.79 2.53; C25 3.11 0.61 3.91; H26 3.35 0.93 4.93; H27 2.48 -0.29 3.97; H28 4.05 0.32 3.41; Al(s) 0.32 -0.19 -0.06; Al(s) 0.24 3.58 0.07; Al(s) -1.70 1.76 0.04; Al(s) 2.37 1.77 -0.01; Al(s) 4.28 -0.31 0.10"}}, "notes": ["Whatever has over nine atoms other than H is in a wider cell than the rest. Each energy is taken against its own cell's clean slab.", "No barrier was sought between the gas and its adsorbed state."], "run_times": ["a search for a fragment's poses with the learned potential PET-MAD (154 atoms): 1,462 s on 16 vCPUs (AMD EPYC).", "a search for a step's saddles with the learned potential PET-MAD (154 atoms): 2,306 s on 16 vCPUs (Intel Xeon).", "rev-vdW-DF2 search for a saddle and its ends in our DFT code, with the learned potential PET-MAD choosing the steps, 2 runs (154 atoms): 1,529 to 1,802 s each on 16 vCPUs (Intel Xeon).", "rev-vdW-DF2 relaxation of a slab in our DFT code (126 atoms): 69 s on 16 vCPUs (Intel Xeon).", "rev-vdW-DF2 single point on a slab in our DFT code, with a search for lower electronic states, 3 runs (126 to 154 atoms): 41 to 721 s each on 16 vCPUs (AMD EPYC).", "r²SCAN+rVV10 single point on a slab in our DFT code, with a search for lower electronic states, 2 runs (126 to 154 atoms): 311 to 387 s each on 16 vCPUs (Intel Xeon).", "optB88-vdW single point on a slab in our DFT code, with a search for lower electronic states, 2 runs (126 to 154 atoms): 142 to 259 s each on 16 vCPUs (AMD EPYC, Intel Xeon).", "RPBE single point on a slab in our DFT code, with a search for lower electronic states, 2 runs (126 to 154 atoms): 78 to 196 s each on 16 vCPUs (AMD EPYC, Intel Xeon).", "searches for saddles and their ends with a learned potential, and not DFT (154 atoms): 19 s on one shared H100.", "rev-vdW-DF2 force constants of an adsorbate by finite differences in our DFT code, 5 runs (154 atoms): 919 to 2,098 s each on 16 vCPUs (AMD EPYC, Intel Xeon)."]}